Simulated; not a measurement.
{"material": "amorphous SiO₂/largely crystalline HfO₂ with an oxide layer of 50% In and 50% Sn", "family": "dipole layers between amorphous silica and largely crystalline hafnia", "design": {"dopant": "Sn", "codopant": "In", "share": 50}, "added_cations_1e14_per_cm2": {"In": 3.63, "Sn": 3.63}, "method": "Learned potentials made this structure. NEP89 quenched the two films, and PET-MAD relaxed them, and then, with every mass set to 25 u, melted the middle of the stack at 5000 K, held it at 3200 K for 4.5 ps, cooled it to 1400 K in 9 ps and then to 100 K, and relaxed it. r²SCAN at 500 eV (PAW, Γ point, dipole correction) then relaxed it for up to 12 steps, towards 0.12 eV/Å. Atoms tagged 0 stayed where the potentials put them, and those tagged 2 moved as one body. The undoped stacks' and crystalline oxides' values were calculated beforehand in the DFT code, with the same PAW files. A threshold shift is the vacuum step of a blank, which is the same stack with a layer of HfO₂, less this stack's.", "check_against_measurements": "This method missed its check: for six elements, differences between mean shifts were 0.32 V off, where 0.25 was allowed and predicting no change gives 0.44. That supports a large change's direction, and not its size. The other quantities are unchecked. No measured shift was compared for In. No measured shift was compared for Sn.", "limits": "There is no silicon channel, gate metal or fixed charge, and the layer was put at the interface by hand. The potentials have no explicit long-range electrostatics. PET-MAD's energies favour large dipoles more than r²SCAN's do, so it probably exaggerates differences between layers. The slab's free faces can set its gap. The melt's height is fixed by an assumed volume for each oxide, which the added thickness mostly repeats.", "note": "This is one small glass. Its step scatters from glass to glass by 0.6 to 1.2 V, depending on the layer, so only the mean of many is a prediction. A state's shares are as the DFT code divides it among the atoms, and another division would give other shares.", "zero_of_the_shifts": "The blank only adds HfO₂ to HfO₂, which should shift nothing, yet its vacuum step lies 0.26 ± 0.05 V from that of the stack with no layer, for an unknown cause. So the zero of these shifts is unsure by about that much, and those from the blank were mostly more negative than the measured ones. This layer's mean shift is negative from the blank and positive from the stack with no layer, so the calculation doesn't show which way it moves a threshold.", "threshold_shift_of_all_cells_V": {"mean": -0.106, "standard_error": 0.069, "cells": 125, "mean_from_the_stack_with_no_layer": 0.149}, "r2SCAN": {"vacuum_step_hafnia_less_silica_eV": -1.134, "slab_gap_eV": 1.297, "highest_filled_state_shares": {"Si": 0.0, "O": 0.96, "Hf": 0.04, "In": 0.0, "Sn": 0.0}, "lowest_empty_state_shares": {"Si": 0.0, "O": 0.56, "Hf": 0.02, "In": 0.01, "Sn": 0.4}, "threshold_shift_V": -0.732, "largest_force_left_eV_per_angstrom": 1.439, "dopants": {"In": {"effective_coordination_number": 4.82, "oxygen_bond_angstrom": 2.12, "share_of_its_oxygens_on_Si": 0.33, "share_of_its_oxygens_on_Hf": 0.67}, "Sn": {"effective_coordination_number": 4.93, "oxygen_bond_angstrom": 2.051, "share_of_its_oxygens_on_Si": 0.56, "share_of_its_oxygens_on_Hf": 0.38}}, "Si_O_Si_bridges": 39, "oxygens_on_one_Si": 18, "O_O_bonds": 0}, "structure_from_the_learned_potentials": {"cell_angstrom": [10.5, 10.5, 29.0], "elements": "Si O O O O Si O Si O O O O O O O O Si O O O O Si Si O Si Si Si Si O O O O O O O O O Si O O O Si Si O O O Si O Si Si Si Si O O Si O O O O O O O Si Si O O Si Si O Si O O O O O O O Hf O O O O O O Hf Hf Hf Hf Hf Hf Hf O O Hf Hf Hf Hf Hf Hf Hf Hf Hf Hf O O O O O Hf O O O Hf O O Hf O O O O O O O O O O O O O Hf O O Hf O O O O O Hf O O O O O O O In In O O Sn In O O In O O Sn Sn O O O O O Sn O", "tags": "0000011001100101111111111000100010000001101111100111010010010100111111102211121211121211122221211111122122122111212211122212221222112222111221121111111111111111111111", "positions_angstrom": [[9.438, 1.567, 7.299], [3.667, 6.087, 7.458], [10.252, 8.343, 5.678], [7.912, 2.169, 7.452], [0.241, 3.894, 8.58], [1.696, 6.704, 11.721], [5.805, 7.834, 11.976], [0.986, 3.529, 7.207], [6.335, 0.138, 7.213], [9.205, 4.979, 13.418], [4.794, 2.361, 13.807], [3.45, 8.221, 8.982], [4.907, 9.695, 5.322], [1.537, 2.296, 10.338], [9.073, 8.654, 8.178], [0.589, 3.34, 12.612], [9.225, 6.465, 14.108], [5.764, 9.607, 10.04], [0.967, 5.834, 10.552], [4.664, 1.268, 11.302], [2.496, 1.608, 12.744], [6.202, 8.042, 10.455], [7.982, 1.079, 12.858], [3.506, 7.686, 14.31], [10.283, 5.048, 9.68], [6.342, 1.71, 7.569], [2.511, 9.424, 8.392], [1.383, 8.343, 5.882], [10.476, 0.471, 11.236], [2.467, 2.821, 7.329], [5.47, 8.047, 7.262], [5.261, 2.635, 6.752], [8.583, 2.573, 12.7], [9.355, 0.16, 6.518], [1.267, 4.969, 6.533], [10.402, 2.577, 6.443], [9.43, 6.233, 8.918], [3.481, 10.419, 5.733], [10.253, 1.352, 8.693], [1.836, 10.329, 9.502], [5.509, 6.873, 9.494], [2.72, 5.62, 6.212], [4.043, 7.969, 15.875], [9.396, 4.282, 10.812], [6.017, 1.667, 9.17], [3.813, 8.424, 18.295], [1.912, 2.811, 11.828], [7.583, 8.795, 5.933], [6.082, 9.27, 6.398], [5.927, 0.691, 10.471], [4.071, 1.245, 12.83], [9.166, 7.747, 9.488], [2.229, 6.995, 5.448], [8.956, 10.384, 13.266], [9.071, 9.065, 6.589], [2.196, 9.582, 5.163], [4.24, 10.272, 13.385], [1.453, 8.596, 7.488], [3.56, 4.339, 5.545], [7.773, 7.846, 10.273], [3.37, 10.364, 7.374], [10.288, 8.321, 10.454], [4.518, 7.212, 8.271], [3.714, 2.834, 6.232], [7.002, 1.086, 14.192], [7.825, 6.628, 14.889], [6.006, 2.197, 14.904], [9.559, 3.809, 12.369], [5.037, 9.224, 15.883], [0.731, 0.956, 9.925], [3.054, 3.908, 11.642], [3.457, 1.497, 5.302], [0.209, 9.58, 21.81], [3.713, 1.806, 22.018], [1.927, 5.659, 20.039], [3.659, 5.939, 18.305], [5.472, 0.432, 19.915], [7.212, 0.334, 23.399], [5.042, 6.793, 16.418], [7.208, 9.58, 21.812], [5.646, 1.411, 16.271], [5.393, 3.124, 20.171], [1.97, 3.11, 20.119], [5.46, 6.741, 23.83], [7.261, 4.514, 19.664], [3.711, 0.332, 23.398], [6.439, 5.509, 15.633], [7.231, 9.77, 19.698], [1.948, 7.117, 18.514], [1.96, 8.171, 22.295], [8.961, 2.924, 22.314], [8.959, 4.298, 23.784], [1.962, 1.484, 23.834], [5.425, 7.09, 18.53], [5.46, 8.171, 22.295], [0.134, 9.749, 19.658], [2.011, 1.803, 18.353], [5.397, 1.903, 18.439], [6.816, 10.06, 16.383], [3.672, 4.493, 19.703], [3.706, 9.83, 19.688], [7.21, 5.59, 23.409], [3.71, 5.591, 23.409], [5.537, 8.378, 20.191], [8.96, 6.74, 23.83], [5.459, 9.545, 23.762], [0.756, 9.511, 14.529], [1.958, 4.298, 23.784], [5.461, 2.923, 22.315], [5.25, 5.482, 14.117], [8.704, 9.717, 16.06], [1.898, 0.399, 19.864], [0.21, 5.59, 23.408], [1.659, 5.997, 13.228], [3.708, 4.331, 21.83], [0.211, 0.334, 23.398], [8.942, 0.415, 19.859], [3.695, 3.16, 18.149], [0.206, 8.403, 18.154], [0.209, 4.332, 21.828], [5.46, 4.299, 23.783], [7.211, 4.332, 21.829], [1.947, 8.387, 20.154], [0.21, 1.809, 22.019], [8.963, 9.543, 23.763], [1.959, 6.74, 23.828], [3.707, 0.665, 18.138], [3.71, 7.054, 22.013], [0.209, 7.054, 22.011], [8.96, 8.169, 22.295], [8.933, 5.647, 19.774], [8.992, 3.189, 20.172], [1.962, 2.923, 22.315], [8.961, 1.483, 23.837], [7.21, 7.054, 22.012], [7.212, 1.808, 22.02], [0.312, 3.205, 18.109], [7.153, 5.917, 17.788], [0.215, 4.564, 19.663], [5.463, 1.483, 23.837], [1.961, 9.545, 23.763], [1.544, 1.645, 16.194], [8.873, 8.41, 20.122], [3.706, 9.579, 21.81], [0.356, 5.886, 18.068], [7.209, 0.777, 11.46], [8.928, 1.947, 18.337], [3.82, 5.236, 12.87], [3.31, 6.762, 11.437], [0.226, 0.506, 17.995], [0.38, 3.4, 15.923], [3.977, 8.54, 12.456], [7.112, 3.158, 18.217], [1.578, 8.312, 12.278], [9.018, 7.113, 18.251], [10.362, 6.606, 15.281], [2.45, 7.715, 16.409], [10.231, 9.277, 12.245], [10.44, 0.217, 15.969], [7.134, 0.605, 18.064], [6.692, 3.577, 15.31], [9.344, 1.956, 16.131], [9.566, 7.538, 12.971], [5.546, 5.628, 19.918], [1.431, 7.606, 14.622], [6.975, 8.58, 17.967]]}, "structure_after_r2SCAN": {"cell_angstrom": [10.5, 10.5, 29.0], "elements": "Si O O O O Si O Si O O O O O O O O Si O O O O Si Si O Si Si Si Si O O O O O O O O O Si O O O Si Si O O O Si O Si Si Si Si O O Si O O O O O O O Si Si O O Si Si O Si O O O O O O O Hf O O O O O O Hf Hf Hf Hf Hf Hf Hf O O Hf Hf Hf Hf Hf Hf Hf Hf Hf Hf O O O O O Hf O O O Hf O O Hf O O O O O O O O O O O O O Hf O O Hf O O O O O Hf O O O O O O O In In O O Sn In O O In O O Sn Sn O O O O O Sn O", "tags": "0000011001100101111111111000100010000001101111100111010010010100111111102211121211121211122221211111122122122111212211122212221222112222111221121111111111111111111111", "positions_angstrom": [[9.438, 1.567, 7.299], [3.667, 6.087, 7.458], [10.252, 8.343, 5.678], [7.912, 2.169, 7.452], [0.241, 3.894, 8.58], [1.803, 6.541, 11.427], [5.797, 7.814, 11.946], [0.986, 3.529, 7.207], [6.335, 0.138, 7.213], [8.88, 4.767, 13.43], [4.624, 1.996, 13.933], [3.45, 8.221, 8.982], [4.907, 9.695, 5.322], [1.397, 2.285, 10.436], [9.073, 8.654, 8.178], [0.547, 3.24, 12.76], [9.185, 6.197, 14.181], [5.737, 9.503, 9.924], [1.165, 5.818, 10.15], [4.789, 1.027, 11.421], [2.41, 1.386, 12.655], [6.194, 7.982, 10.411], [8.081, 0.928, 12.692], [3.576, 6.989, 13.924], [10.327, 5.064, 9.608], [6.342, 1.71, 7.569], [2.511, 9.424, 8.392], [1.383, 8.343, 5.882], [10.418, 0.3, 11.168], [2.467, 2.821, 7.329], [5.47, 8.047, 7.262], [5.261, 2.635, 6.752], [8.575, 2.437, 12.416], [9.355, 0.16, 6.518], [1.267, 4.969, 6.533], [10.402, 2.577, 6.443], [9.43, 6.233, 8.918], [3.481, 10.419, 5.733], [10.253, 1.352, 8.693], [1.856, 10.341, 9.511], [5.513, 6.803, 9.47], [2.72, 5.62, 6.212], [3.98, 7.186, 15.523], [9.551, 4.38, 10.864], [6.03, 1.611, 9.198], [3.609, 7.464, 18.042], [1.866, 2.716, 11.917], [7.583, 8.795, 5.933], [6.082, 9.27, 6.398], [5.989, 0.544, 10.436], [3.964, 0.971, 12.844], [9.132, 7.72, 9.468], [2.229, 6.995, 5.448], [9.28, 10.466, 13.363], [9.071, 9.065, 6.589], [2.196, 9.582, 5.163], [3.998, 9.988, 13.426], [1.453, 8.596, 7.488], [3.56, 4.339, 5.545], [7.764, 7.803, 10.278], [3.37, 10.364, 7.374], [10.25, 8.165, 10.504], [4.518, 7.212, 8.271], [3.714, 2.834, 6.232], [6.959, 0.864, 13.855], [7.974, 6.355, 15.274], [5.942, 1.669, 14.829], [9.55, 3.73, 12.344], [4.942, 8.442, 15.625], [0.699, 0.918, 9.926], [3.114, 3.692, 11.765], [3.457, 1.497, 5.302], [0.007, 8.603, 21.532], [3.511, 0.829, 21.741], [1.629, 4.763, 19.569], [3.495, 4.974, 17.959], [5.273, -0.516, 19.661], [7.01, -0.643, 23.121], [4.889, 5.939, 16.062], [7.006, 8.603, 21.534], [5.652, 0.619, 16.041], [5.173, 2.202, 19.894], [1.818, 2.171, 19.862], [5.258, 5.764, 23.552], [7.058, 3.621, 19.413], [3.509, -0.645, 23.12], [6.503, 4.969, 15.319], [7.051, 8.806, 19.463], [1.855, 6.237, 18.126], [1.758, 7.194, 22.017], [8.759, 1.947, 22.037], [8.757, 3.321, 23.506], [1.76, 0.507, 23.556], [5.213, 6.134, 18.266], [5.259, 7.194, 22.017], [-0.019, 8.735, 19.328], [1.853, 0.868, 18.134], [5.201, 0.985, 18.218], [6.682, 9.226, 16.185], [3.475, 3.559, 19.424], [3.518, 8.89, 19.436], [7.008, 4.613, 23.131], [3.508, 4.614, 23.131], [5.364, 7.43, 19.884], [8.758, 5.763, 23.552], [5.257, 8.568, 23.484], [0.869, 9.139, 14.324], [1.756, 3.321, 23.506], [5.259, 1.946, 22.038], [5.777, 5.059, 13.598], [8.544, 9.222, 15.703], [1.676, -0.55, 19.582], [0.008, 4.613, 23.13], [1.446, 5.759, 12.815], [3.506, 3.354, 21.552], [0.009, -0.643, 23.12], [8.847, -0.566, 19.522], [3.498, 2.223, 17.893], [0.025, 7.244, 17.898], [0.007, 3.355, 21.55], [5.258, 3.322, 23.505], [7.009, 3.356, 21.551], [1.773, 7.436, 19.82], [0.009, 0.832, 21.741], [8.761, 8.566, 23.485], [1.757, 5.763, 23.55], [3.522, -0.281, 17.86], [3.508, 6.077, 21.735], [0.007, 6.077, 21.733], [8.759, 7.192, 22.017], [8.825, 4.721, 19.318], [8.75, 2.275, 19.95], [1.76, 1.946, 22.037], [8.759, 0.506, 23.559], [7.008, 6.076, 21.734], [7.01, 0.831, 21.742], [0.046, 2.12, 18.087], [6.906, 5.025, 17.591], [-0.012, 3.601, 19.497], [5.261, 0.506, 23.559], [1.759, 8.568, 23.485], [1.328, 1.326, 15.853], [8.681, 7.455, 19.817], [3.504, 8.602, 21.532], [0.187, 4.59, 17.314], [7.386, 0.415, 11.305], [8.688, 1.02, 18.164], [4.09, 5.125, 12.628], [3.426, 6.525, 11.247], [0.189, -0.457, 17.487], [0.134, 2.887, 16.178], [3.886, 8.394, 12.279], [6.923, 2.234, 18.031], [1.7, 8.139, 12.045], [8.708, 6.236, 17.818], [10.501, 6.038, 15.106], [2.399, 7.05, 16.025], [10.318, 9.112, 12.197], [10.194, -0.184, 15.49], [6.962, -0.297, 17.896], [6.548, 3.034, 15.401], [9.137, 1.571, 15.876], [9.55, 7.409, 13.176], [5.312, 4.699, 19.67], [1.367, 7.142, 14.273], [6.835, 7.687, 17.669]]}, "run_times": ["melt and quench of 2 cells with the learned potential PET-MAD, 64 runs (166 atoms): 2,500 to 6,075 s each on 4 vCPUs (AMD EPYC, Intel Xeon).", "r²SCAN relaxation, 127 runs (166 atoms): 131 to 1,155 s each on 16 vCPUs (AMD EPYC, Intel Xeon).", "HSE06 single point, 4 runs (166 atoms): 437 to 1,219 s each on 16 vCPUs (AMD EPYC, Intel Xeon)."]}